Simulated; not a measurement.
{"formula": "AlO(OH)", "space_group": "Cmc2_1", "property": "dielectric response", "method": {"name": "r²SCAN perturbation theory for the field, and r²SCAN+rVV10 finite displacements for the vibrations, at 0 K", "program": "dft"}, "notes": ["Harmonic stretches of bonds to H lie several per cent above the real ones.", "Any group that turns in the real crystal, and would add to the static permittivity, is held here in one orientation.", "The indices and the reflectance, at normal incidence, hold well below the gap and above the vibrations, and the polarisability is by Clausius and Mossotti's relation. A single permittivity is a mean over directions, and the single index and the reflectance follow from the mean electronic permittivity. The principal indices are listed lowest first, and the birefringence is their spread.", "Tensors have x along a and y in the plane of a and b, and a Born tensor is that of the atom at its site's listed position, with a row for each direction of the field. An element's sites are numbered in the structure's order.", "The listed frequencies are harmonic, at Γ and transverse, with each degenerate set given once. Stability away from Γ wasn't calculated.", "The static permittivity is for a cell that keeps its shape, so it leaves out any part from a piezoelectric strain.", "The remaining notes are on the crystal's structure and ground state.", "A real form can lie above another if it is made at high pressure or temperature. DFT can also misrank two forms, as r²SCAN puts rutile above anatase, and hcp Co above bcc.", "The gap in r²SCAN+rVV10 is typically 20 to 30% too narrow, by our tests."], "values": {"static_permittivity": 7.15, "electronic_permittivity": 2.74, "ionic_permittivity": 4.41, "refractive_index": 1.66, "principal_refractive_indices": [1.641, 1.659, 1.668], "birefringence": 0.027, "reflectance_below_the_gap": 0.061, "electronic_polarisability_Å3_per_formula_unit": 2.78, "static_permittivity_tensor": [[7.59, 0, 0], [0, 7.24, 0], [0, 0, 6.61]], "electronic_permittivity_tensor": [[2.69, 0, 0], [0, 2.75, 0], [0, 0, 2.78]], "born_charges_e": [{"site": "Al", "mean": 2.86, "tensor": [[3.03, 0, 0], [0, 2.65, -0.01], [0, -0.04, 2.91]]}, {"site": "O1", "mean": -1.9, "tensor": [[-1.88, 0, 0], [0, -1.57, -0.03], [0, 0, -2.27]]}, {"site": "O2", "mean": -1.69, "tensor": [[-1.47, 0, 0], [0, -2.09, -0.04], [0, -0.04, -1.5]]}, {"site": "H", "mean": 0.73, "tensor": [[0.32, 0, 0], [0, 1.01, 0.56], [0, 0.52, 0.86]]}], "infrared_active_frequencies_cm-1": [326, 359, 369, 374, 452, 482, 506, 578, 597, 623, 692, 794, 802, 1118, 1272, 3048, 3302], "permittivity_that_each_adds": [0.21, 0.57, 0.4, 0.05, 0.3, 1.16, 0.0, 0.01, 0.85, 0.53, 0.03, 0.08, 0.0, 0.07, 0.03, 0.06, 0.06], "other_optical_frequencies_cm-1": [232, 458, 527, 1009], "highest_polar_longitudinal_frequency_cm-1": 3410}, "measured": ["Measured: highest zone-centre phonon 3290 cm⁻¹ (boehmite, orthorhombic, powder, 300 K, FTIR).", "Measured: refractive index 1.661 (at 589 nm, greatest principal value, optical mineralogy).", "Measured: refractive index 1.652 (at 589 nm, middle principal value, optical mineralogy).", "Measured on AlO(OH) (diaspore, Pnma): size of the birefringence 0.048 (single crystal, at 589 nm).", "Measured on AlO(OH) (diaspore, Pnma): size of the birefringence 0.048 (at 589 nm, gamma minus alpha)."], "structure": {"cell": {"a": 2.86, "b": 11.986, "c": 3.696}, "sites": [["Al", "4a", 0, 0.1811, 0], ["O", "4a", 0, 0.2089, 0.5005], ["O", "4a", 0, 0.4214, 0.496], ["H", "4a", 0, 0.479, 0.6886]], "relaxed_in": "r²SCAN+rVV10", "starting_structure": "a measured one from the Crystallography Open Database"}, "ground_state": {"method": "r²SCAN+rVV10", "program": "dft", "energy_above_hull_meV_per_atom": 14, "magnetic_order": "none"}, "notes_on_the_results": {"notes": ["Light that passes straight through the layers has indices of 1.641 and 1.668, which differ by 0.027.", "For a field straight across the layers the static permittivity is 7.24. Of the 4.41 that the ions add to the mean permittivity, 1.16 comes from the vibration at 482 cm⁻¹ (kinetic energy 52% Al and 45% O), 0.85 from that at 597 cm⁻¹ (67% O and 33% Al) and 0.57 from that at 359 cm⁻¹ (61% O and 38% Al). The lowest vibration that adds 0.1 or more is at 326 cm⁻¹ (68% O, 21% Al and 11% H), and adds 0.21. The polar vibrations' mean frequency, weighted by what each adds and taken over inverse squares, is 467 cm⁻¹.", "The lowest optical vibration's kinetic energy is 52% O and 47% Al, and the highest one's 95% H.", "The remaining notes are on the crystal's structure and ground state.", "The crystal lies 14 meV per atom above another structure of this formula, a measured one (COD 9005758) in space group Pnma."], "on_the_method": {"known_error": "In our tests against measurements, in r²SCAN, electronic permittivities of main-group and closed-shell compounds were typically 4% too high (65 crystals), and static ones under 20 were 4% off (85, mostly measured at room temperature), but no tested crystal was molecular or hydrogen-bonded."}}, "run_times": {"this_property": ["r²SCAN+rVV10 finite-difference Γ-point phonons with their ground state (8 atoms, 162 k-points): 13 s on 16 vCPUs (AMD EPYC).", "r²SCAN DFPT permittivity and Born charges with their ground state (8 atoms, 162 k-points, further k-points of its own for the field's response): 9 s on 4 vCPUs (AMD EPYC).", "Together these used 4.1 vCPU-minutes."]}}